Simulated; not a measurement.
{"formula": "NiB", "space_group": "Cmcm", "property": "relaxed structure and ground state", "method": {"name": "vdW-DF2", "program": "VASP 6.6.1", "in_general": "The crystal is relaxed with density functional theory in VASP, a plane-wave PAW code, using vdW-DF2, a nonlocal van der Waals functional, with spin. DFT starts from a learned potential's guess (PET-MAD or PET-OMat) where that lies near the starting structure, and from the starting structure too where the guess goes far. A few collinear magnetic orders are tried wherever a moment survives, and the relaxation keeps the starting symmetry unless such an order lowers it. All this is at 0 K, for perfectly ordered crystals, without zero-point energy, spin–orbit coupling or a Hubbard U. VASP gives the energies, forces and stresses, and our own optimiser moves the atoms and the cell, with the stress corrected for the finite cutoff."}, "values": {"volume_Å3_per_atom": 8.61, "density_g_per_cm3": 6.71, "formation_energy_eV_per_atom": -0.044, "band_gap_eV": 0.0, "magnetic_order": "none"}, "structure": {"cell": {"a": 3.083, "b": 7.43, "c": 3.006}, "sites": [["Ni", "4c", 0, 0.1482, 0.25], ["B", "4c", 0, 0.4375, 0.25]], "relaxed_in": "vdW-DF2", "starting_structure": "a measured one from the Crystallography Open Database", "before_relaxation": {"space_group": "Cmcm", "cell": {"a": 2.925, "b": 7.396, "c": 2.966}, "sites": [["Ni", "4c", 0, 0.146, 0.25], ["B", "4c", 0, 0.44, 0.25]]}}, "measured": ["Measured at an unlisted temperature: a = 2.925 Å, b = 7.396 Å and c = 2.966 Å (Wyckoff, Crystal Structures, volume 1, 1963; COD 9008947). The relaxed volume is 7.3% larger. In the measured cell, the relaxed fractional coordinates put every atom within 0.02 Å of its measured place."], "notes_on_the_results": {"notes": ["Relaxed NiB: space group Cmcm, 4 atoms in the primitive cell, 8.61 Å³ per atom, 6.71 g/cm³", "Neighbours: Ni has 7 B (1 at 2.15, 2 at 2.20 and 4 at 2.25 Å) and 6 Ni (4 at 2.63 and 2 at 2.67 Å). B has 2 B at 1.77 Å (117° apart) and 7 Ni (1 at 2.15, 2 at 2.20 and 4 at 2.25 Å).", "Formation energy: −0.044 eV per atom, from ferromagnetic fcc Ni (space group Fm-3m) and α-rhombohedral B (space group R-3m).", "Magnetism: no moments. No lower state came from starting with parallel spins.", "Band gap (vdW-DF2): none, so it is a metal. The density of states at the Fermi level, averaged over about 0.1 eV, is 0.37 per eV per atom."]}, "run_times": {"this_calculation": ["VASP, vdW-DF2 single point, 4 runs (4 atoms, light settings): from 22 s (720 k-points) to 61 s (120 k-points, spin-polarised) on 16 vCPUs, summing to 2.4 min.", "The learned potential PET-OMat, finite-difference Hessian to precondition DFT's relaxation, 2 runs (4 atoms): 7 s each on 4 vCPUs (AMD EPYC).", "VASP, vdW-DF2 relaxation, 2 runs (4 atoms): 91 s (560 k-points, 5 steps) and 4.1 min (3,240 k-points, 4 steps) on 16 vCPUs (Intel Xeon).", "VASP, vdW-DF2 single point with band energies (4 atoms, 1,280 k-points, bands at 506 k-points): 40 s on 16 vCPUs (AMD EPYC).", "Together these used 2.3 vCPU-hours."]}}